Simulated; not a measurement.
{"formula": "Sr5N2S2", "space_group": "C2/m", "property": "effective masses", "method": {"name": "r²SCAN+rVV10 without spin–orbit coupling or phonons, as the bare bands' conductivity masses, averaged over each edge's carriers at 300 K", "program": "The DFT code and BoltzTraP2 26.3.1", "known_error": "In our tests against HSE06 with spin–orbit coupling, r²SCAN's mean masses were 8% off for the electrons of 12 semiconductors and 13% off for the holes of nine, which were mostly too light."}, "notes": ["A carrier's mass is the harmonic mean over directions.", "The distance to the next band is the least at one k-point, among the states within 0.1 eV of the edge.", "Coordinates of k are in the reciprocal axes of the conventional cell."], "caution": "The crystal's structure or ground state is in some doubt; see the notes after the results.", "values": {"electron_mass_mₑ": 0.34, "electron_masses_by_direction_mₑ": {"at 8° from c": 0.26, "along b": 0.35, "at 8° from the normal to the bc plane": 0.47}, "electron_density_of_states_mass_mₑ": 0.33, "effective_density_of_conduction_states_at_300_K_per_cm3": 4.8e+18, "conduction_bottom_at": "Γ", "distance_to_the_next_conduction_band_eV": 1.23, "hole_mass_mₑ": 2.6, "hole_masses_by_direction_mₑ": {"along b": 1.5, "at 5° from the normal to the bc plane": 2.7, "at 5° from c": 8.9}, "hole_density_of_states_mass_mₑ": 2.9, "effective_density_of_valence_states_at_300_K_per_cm3": 1.3e+20, "valence_top_at": "zone-boundary point k = (0, 0, 0.5)", "distance_to_the_next_valence_band_eV": 0.13}, "structure": {"cell": {"a": 13.908, "b": 4.908, "c": 8.007, "beta": 125.07}, "sites": [["Sr", "2a", 0, 0, 0], ["Sr", "4i", 0.1209, 0, 0.7383], ["Sr", "4i", 0.3529, 0, 0.6222], ["N", "4i", 0.1115, 0, 0.4177], ["S", "4i", 0.3787, 0, 0.0332]], "relaxed_in": "r²SCAN+rVV10", "starting_structure": "a calculated one from the Alexandria database"}, "ground_state": {"method": "r²SCAN+rVV10", "program": "dft", "energy_above_hull_meV_per_atom": 65, "magnetic_order": "none"}, "notes_on_the_results": {"notes": ["The remaining notes are on the crystal's structure and ground state.", "At its size, the gap in r²SCAN+rVV10 is typically 20 to 40% too narrow, by our tests, and can be under half the real one."]}, "run_times": {"this_property": ["r²SCAN+rVV10 single point with band energies, 5 runs (9 atoms, 45 k-points): from 6 s (bands at 69 k-points) to 12 s (bands at 320 k-points) on 16 vCPUs (Intel Xeon), summing to 43 s.", "BoltzTraP2, band interpolation and Boltzmann transport (9 atoms, 4 bands, 569 irreducible k-points): 7 s on 4 vCPUs (AMD EPYC).", "Together these used 12 vCPU-minutes."]}}